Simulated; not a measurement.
{"formula": "K3CrPu2S6", "space_group": "C2/m", "property": "band gap", "method": {"name": "HSE06, without phonons or spin–orbit coupling", "program": "dft", "known_error": "We have no test on such magnets, and in our tests on four magnetic dioxides of actinides HSE06 missed the measured gap by 0.3 eV on average."}, "notes": ["The least direct gap is taken within one spin.", "HSE06's band edges were sought on its k-mesh, at points where the ground state's bands lie at or near their edges, and where its own levels pointed to a narrower gap. So a place that symmetry doesn't fix is usually taken from those bands, and is only rough.", "HSE06 can open a false gap in a magnetic chalcogenide, pnictide or intermetallic compound of V, Cr, Fe, Co or Ni that is really a metal, or make a real gap far too wide: in one of our tests three times the measured one.", "HSE06 with spin–orbit coupling isn't set up here for magnets.", "Spin–orbit coupling, which is left out, splits a partly filled f shell, and may change this gap markedly.", "Coordinates of k are in the reciprocal axes of the conventional cell.", "The remaining notes are on the crystal's structure and ground state.", "A partly filled 5f shell has several states in r²SCAN, and a calculation can end in one that is up to 0.1 eV per atom above the lowest, with another gap and another ranking of the magnetic orders.", "r²SCAN puts the filled 5f levels of plutonium too high and the empty ones too low, so the real gap may be much wider than r²SCAN's.", "The ground state's two gaps alone don't show whether spin–orbit coupling has inverted the bands.", "r²SCAN can choose the wrong magnetic order, or give one to a crystal that really has none."], "caution": "Some of these results are doubtful; see the notes after them.", "values": {"band_gap_eV": 1.61, "gap_type": "indirect", "valence_top_at": "Γ", "conduction_bottom_at": "near k = (0.67, 0, −0.33)", "least_direct_gap_eV": 1.65, "least_direct_gap_at": "Γ", "band_gap_with_spin_orbit_eV": null}, "structure": {"cell": {"a": 6.973, "b": 11.926, "c": 7.623, "beta": 107.84}, "sites": [["K", "2a", 0, 0, 0], ["K", "4g", 0, 0.3308, 0], ["Cr", "2d", 0, 0.5, 0.5], ["Pu", "4h", 0, 0.1672, 0.5], ["S", "4i", 0.2619, 0, 0.6928], ["S", "8j", 0.2175, 0.3473, 0.6959]], "relaxed_in": "r²SCAN", "starting_structure": "a calculated one from the Alexandria database"}, "ground_state": {"method": "r²SCAN", "program": "dft", "energy_above_hull_meV_per_atom": 55, "band_gap_eV": 0.46, "band_gap_with_spin_orbit_eV": 0.42, "magnetic_order": "ferromagnetic", "kind_of_order_is_decided_in_this_method": false}, "notes_on_the_results": {"notes": ["Both edges belong to the majority spin.", "HSE06's state is the lower of two that were found with the d or f orbitals filled differently, by 99 meV per atom.", "The remaining notes are on the crystal's structure and ground state.", "The ground state's moments on plutonium are the spins alone, without the orbital moments that spin–orbit coupling brings. The real moments on plutonium, and their order, may be quite different, or they may vanish.", "The magnetic order is undecided, since the lowest states are too close to rank with confidence.", "The gap depends on the order: in r²SCAN and on the same k-points, another state, with opposed spins and no net moment, has a gap that is 0.06 eV wider."]}, "run_times": {"this_property": ["HSE06 single point with band energies, 2 runs (12 atoms, 3×3×3 k-mesh, bands at 7 k-points, spin-polarised): 3.2 to 5.1 min each on 16 vCPUs.", "PBEsol+U single point, 3 runs (12 atoms, 12 k-points, spin-polarised): 7 to 26 s each on 4 vCPUs (AMD EPYC), summing to 48 s.", "PBEsol+U search for the lowest filling of the orbitals (12 atoms, 12 k-points, spin-polarised, light settings): 47 s on 4 vCPUs (AMD EPYC).", "Together these used 2.3 vCPU-hours."]}}